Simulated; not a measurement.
{"formula": "YRhO3", "space_group": "Pnma", "property": "quasiparticle band gap", "method": {"name": "G₀W₀ from r²SCAN, without phonons or spin–orbit coupling, but for the values that name the coupling", "program": "dft", "known_error": "In our tests on nine compounds of Fe, Co, Ni, Ru or Pt without moments, whose gaps are under 3 eV, G₀W₀ from r²SCAN missed the measured gap by 0.25 eV on average, and was usually too wide."}, "notes": ["For the gap with spin–orbit coupling, each band edge is moved as the coupling moves it in r²SCAN.", "Excitons absorb light below this gap: by some tens of meV in a covalent semiconductor, by up to several tenths of an eV in an oxide, and by 1 to 4 eV where molecular ions or separate groups, such as NO₂⁻ or VO₄³⁻, hold them.", "The DFT code gives the quasiparticle levels, and our own scripts extrapolate them in plane waves and k-points and interpolate them onto a denser mesh of k-points.", "Coordinates of k are in the reciprocal axes of the conventional cell."], "caution": "Some of these results are doubtful; see the notes after them.", "structure": {"cell": {"a": 5.751, "b": 7.586, "c": 5.227}, "sites": [["Y", "4c", 0.0836, 0.25, 0.4705], ["Rh", "4a", 0, 0, 0], ["O", "4c", 0.4489, 0.25, 0.6317], ["O", "8d", 0.1907, 0.5615, 0.6775]], "relaxed_in": "r²SCAN", "starting_structure": "a calculated one from the Materials Project"}, "values": {"band_gap_eV": 2.12, "gap_type": "direct, or nearly so", "valence_top_at": "Γ", "conduction_bottom_at": "Γ", "least_direct_gap_eV": 2.12, "numerical_error_eV": 0.06, "quasiparticle_weight_at_valence_top": 0.71, "quasiparticle_weight_at_conduction_bottom": 0.72, "gap_between_the_same_states_in_r²SCAN_eV": 1.2, "gap_between_the_same_states_with_bare_exchange_eV": 10.6, "band_gap_with_spin_orbit_eV": 2.11, "least_direct_gap_with_spin_orbit_eV": 2.11}, "ground_state": {"method": "r²SCAN", "program": "dft", "energy_above_hull_meV_per_atom": 0, "band_gap_eV": 1.2, "magnetic_order": "none"}, "notes_on_the_results": {"notes": ["Other k-points, in another valley or along a flat band, lie so near an edge in energy that whether the gap is direct is too close to tell. Taken at face value, the conduction band is 0.01 eV higher at the zone-boundary point k = (0, 0.5, 0) than at Γ.", "On 64 k-points, with the screening and the empty bands cut off at 100 eV, G₀W₀'s gap is an unconverged 2.01 eV. Extrapolating the mesh, from 32 and 64 points, changes that by 0.00 eV. Extrapolating the basis, by runs with harder PAW files and cutoffs of up to 260 eV on a coarser mesh, and by a remainder that is fitted to higher cutoffs in small cells, changes it by +0.11 eV. The numerical error is about ±0.06 eV, mostly from the basis.", "Spin–orbit coupling changes r²SCAN's gap by under 0.02 eV."]}, "run_times": {"this_property": ["G₀W₀@r²SCAN quasiparticle energies with their ground state, 3 runs (20 atoms): from 28 s (32 k-points, 610 bands, 100 eV screening cutoff) to 53 s (64 k-points, 610 bands, 100 eV screening cutoff) on 16 vCPUs, summing to 1.9 min.", "G₀W₀@r²SCAN quasiparticle energies with their ground state, 3 runs (20 atoms, 2 k-points): from 13 s (610 bands, 100 eV screening cutoff) to 34 s (1,189 bands, 165 eV screening cutoff) on 4 vCPUs (Intel Xeon), summing to 70 s.", "r²SCAN single point with band energies (20 atoms, 54 k-points, bands at 18 k-points): 10 s on 4 vCPUs (Intel Xeon Platinum 8488C).", "r²SCAN+SOC single point with band energies (20 atoms, 54 k-points, with a search for the band edges over many further k-points): 35 s on 16 vCPUs (Intel Xeon).", "Together these used 45 vCPU-minutes."]}}